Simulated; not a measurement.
{"formula": "PtCu2Au", "space_group": "Pmmm", "property": "plasma frequency and Fermi velocity", "method": {"name": "r²SCAN", "program": "The DFT code and BoltzTraP2 26.3.1", "known_error": "In our tests on 28 metals, its plasma frequencies missed the measured ones by 13% in the median and were mostly too high, most of all in the magnets Fe and FeSn, at 1.7 and 2.6 times the measured."}, "notes": ["BoltzTraP2 interpolated the bands from 567 irreducible k-points. The sums over the Fermi surface are at 300 K, without spin–orbit coupling. The plasma frequency is Drude's, unscreened. All electrons are taken to have one mean free path λ, which isn't calculated. Correlations that make electrons heavier are left out."], "values": {"plasma_frequency_eV": 6.46, "rms_fermi_velocity_1e5_m_per_s": 8.85, "resistivity_times_mean_free_path_1e-16_ohm_m2": 10.8, "lowest_plasma_frequency_eV": 6.24, "highest_plasma_frequency_eV": 6.74, "resistivity_times_mean_free_path_along_best_axis_1e-16_ohm_m2": 10.2, "resistivity_times_mean_free_path_along_worst_axis_1e-16_ohm_m2": 11.8}, "structure": {"cell": {"a": 2.827, "b": 3.509, "c": 5.629}, "sites": [["Pt", "1a", 0, 0, 0], ["Cu", "2t", 0.5, 0.5, 0.2393], ["Au", "1c", 0, 0, 0.5]], "relaxed_in": "r²SCAN", "starting_structure": "a calculated one from the Alexandria database"}, "ground_state": {"method": "r²SCAN", "program": "dft", "energy_above_hull_meV_per_atom": 0, "magnetic_order": "none"}, "notes_on_the_results": {"notes": ["The plasma frequency is 6.74 eV along b, 6.39 along a and 6.24 along c, with a root mean square of 6.46. On their own k-mesh, these sums have 0.28 states per eV and atom at the Fermi level.", "The resistivity times λ is 10.2 × 10⁻¹⁶ Ω m² along a, 10.4 along b and 11.8 along c, with a harmonic mean of 10.8."]}, "run_times": {"this_property": ["r²SCAN single point with band energies, 3 runs (4 atoms, 792 k-points): from 10 s (bands at 230 k-points) to 16 s (bands at 320 k-points) on 4 vCPUs (AMD EPYC), summing to 39 s.", "BoltzTraP2, band interpolation and Boltzmann transport, 2 runs (4 atoms, 5 bands): 14 s (567 irreducible k-points) and 15 s (230 irreducible k-points) on 4 vCPUs (AMD EPYC).", "Together these used 4.5 vCPU-minutes."]}}